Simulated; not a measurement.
{"formula": "ScSbO4", "space_group": "Cmmm", "property": "Seebeck coefficient against doping and temperature", "of": {"carriers": "electrons"}, "method": {"name": "Boltzmann equation at a constant relaxation time, on HSE06's bands with spin–orbit coupling, as our own script fitted them to its levels and r²SCAN's", "program": "The DFT code and BoltzTraP2 26.3.1", "known_error": "In our only tests with gaps over 1 eV in r²SCAN, on three oxides and TiCoSb, whose gaps reach 2.2 eV, it fell short of all 14 measured coefficients, typically by a third."}, "notes": ["BoltzTraP2 interpolated the bands from 151 k-points that symmetry leaves distinct, and misses further points near the edges by about 1 meV.", "Each mass is that of one parabolic band with as many electrons and the same conductivity or Seebeck coefficient.", "The values without an axis are for grains of all orientations side by side.", "While one sign of carrier conducts, the coefficient depends on how the relaxation time changes with energy, and not on its length. The second set of values has scattering in proportion to the density of states, which in doped crystals missed measurements by more, nearly always falling short, and sometimes had the wrong sign.", "The highest power factor is sought among the dopings of 10¹⁷ to 10²¹ per cm³ that give the coefficient the carriers' own sign, and leave the Fermi level within 0.5 eV of the gap.", "Doping only moves the Fermi level in the static crystal's bands, which is crude at 10²¹ per cm³. Phonon drag and polarons are left out, and whether the crystal can be so doped or so heated isn't calculated.", "The remaining notes are on the crystal's structure and ground state.", "The gap in r²SCAN is typically 20 to 30% too narrow, by our tests."], "caution": "Some of these results are doubtful; see the notes after them.", "structure": {"cell": {"a": 6.598, "b": 6.88, "c": 3.136}, "sites": [["Sc", "2a", 0, 0, 0], ["Sb", "2c", 0.5, 0, 0.5], ["O", "4h", 0.205, 0, 0.5], ["O", "4i", 0, 0.3129, 0]], "relaxed_in": "r²SCAN", "starting_structure": "a calculated one, made by putting other elements into a structure from the Materials Project or the Crystallography Open Database and relaxing it with the learned potential PET-OMat"}, "values": {"net_doping_per_cm3": [1e+18, 1e+19, 1e+20, 1e+21], "seebeck_coefficient_microvolt_per_K": {"300 K": [-367, -180, -54, null], "600 K": [-458, -264, -102, null], "900 K": [-514, -318, -142, null]}, "seebeck_coefficient_with_scattering_by_density_of_states_microvolt_per_K": {"300 K": [-317, -139, -31, null], "600 K": [-407, -216, -64, null], "900 K": [-459, -264, -94, null]}, "seebeck_coefficient_by_axis_microvolt_per_K": {"a": {"300 K": [-368, -181, -55, null], "600 K": [-460, -266, -104, null], "900 K": [-516, -320, -145, null]}, "b": {"300 K": [-364, -177, -50, null], "600 K": [-452, -258, -94, null], "900 K": [-504, -307, -129, null]}, "c": {"300 K": [-368, -181, -55, null], "600 K": [-460, -266, -103, null], "900 K": [-516, -320, -144, null]}}, "conductivity_over_relaxation_time_1e18_per_ohm_m_s": {"300 K": [0.076, 0.76, 7.1, null], "600 K": [0.074, 0.73, 6.9, null], "900 K": [0.071, 0.71, 6.7, null]}, "conductivity_over_relaxation_time_by_axis_1e18_per_ohm_m_s": {"a": {"300 K": [0.089, 0.89, 8.4, null], "600 K": [0.087, 0.87, 8.3, null], "900 K": [0.085, 0.84, 8.2, null]}, "b": {"300 K": [0.05, 0.49, 4.2, null], "600 K": [0.046, 0.46, 4.1, null], "900 K": [0.043, 0.43, 3.9, null]}, "c": {"300 K": [0.09, 0.89, 8.5, null], "600 K": [0.088, 0.87, 8.4, null], "900 K": [0.085, 0.85, 8.2, null]}}, "fermi_level_above_the_conduction_band_bottom_eV": {"300 K": [-0.04, 0.03, 0.2, null], "600 K": [-0.15, -0.02, 0.19, null], "900 K": [-0.27, -0.08, 0.16, null]}, "conductivity_mass_in_electron_masses": {"300 K": [0.37, 0.37, 0.4, null], "600 K": [0.38, 0.39, 0.41, null], "900 K": [0.4, 0.4, 0.42, null]}, "seebeck_mass_in_electron_masses": {"300 K": [0.37, 0.38, 0.39, null], "600 K": [0.38, 0.38, 0.39, null], "900 K": [0.39, 0.39, 0.4, null]}, "highest_power_factor_over_relaxation_time_1e10_W_per_m_K2_s": {"300 K": 2.6, "600 K": 7.4, "900 K": 14}, "doping_at_that_power_factor_per_cm3": {"300 K": 2e+19, "600 K": 6e+19, "900 K": 1e+20}, "seebeck_coefficient_at_that_power_factor_microvolt_per_K": {"300 K": -130, "600 K": -131, "900 K": -127}, "gap_of_these_bands_eV": 3.46}, "ground_state": {"method": "r²SCAN", "program": "dft", "energy_above_hull_meV_per_atom": 0, "magnetic_order": "none"}, "notes_on_the_results": {"notes": ["The bands are r²SCAN's, corrected by a fit to HSE06's own levels at 67 k-points. Near the edges the fit misses a point that is left out of it by about 2 meV, on average.", "The bands have a gap of 3.46 eV, against a gap of 2.36 eV in r²SCAN with spin–orbit coupling.", "Within 0.3 eV of their bottom, the conduction bands have minima at Γ (one valley).", "A null Seebeck coefficient at one doping is where the Fermi level would lie over 0.5 eV beyond the gap, which wasn't calculated."]}, "run_times": {"this_property": ["r²SCAN+SOC single point with band energies (6 atoms, 128 k-points, bands at 97 k-points): 8 s on 16 vCPUs (AMD EPYC).", "r²SCAN+SOC single point with band energies, 3 runs (6 atoms, 128 k-points): from 11 s (bands at 29 k-points) to 15 s (bands at 49 k-points) on 4 vCPUs (AMD EPYC), summing to 38 s.", "Gaussian-process model of a hybrid's correction to the bands, 3 runs: 1 to 2 s each on 4 vCPUs (AMD EPYC), summing to 4 s.", "HSE06+SOC single point with band energies, 2 runs (6 atoms, 64 k-points, light settings): 22 s (bands at 20 k-points) and 24 s (bands at 28 k-points) on 16 vCPUs (AMD EPYC).", "BoltzTraP2, band interpolation and Boltzmann transport (6 atoms, 5 bands, 151 irreducible k-points): 7 s on 4 vCPUs (AMD EPYC).", "BoltzTraP2, band interpolation and search for valleys (6 atoms, 5 bands, 151 irreducible k-points): 4 s on 4 vCPUs (AMD EPYC).", "Together these used 18 vCPU-minutes."]}}